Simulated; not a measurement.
{"formula": "Cu2CdGeTeSe3", "space_group": "Cm", "property": "Seebeck coefficient against doping and temperature", "of": {"carriers": "holes"}, "method": {"name": "Boltzmann equation at a constant relaxation time, on r²SCAN's bands with spin–orbit coupling and without rVV10", "program": "The DFT code and BoltzTraP2 26.3.1", "known_error": "In our tests on six undoped semimetals at 300 K, it had the wrong sign in four, and missed the measured coefficients by 9 to 177 μV/K. In later tests with the DFT code on ScAs and WSi₂, whose bands overlap by over 1 eV, it had the right signs, and missed their small coefficients by up to 7 μV/K. In our tests on 18 doped crystals with gaps under 1 eV in r²SCAN, it missed 76 measured coefficients by 24 μV/K in the median, and nine in ten by under 100."}, "notes": ["BoltzTraP2 interpolated the bands from 359 k-points that symmetry leaves distinct, and misses further points near the edges by about 1 meV.", "The undoped values hang on the gap, and the coefficient above all on the assumption that electrons and holes have the same relaxation time.", "Each mass is that of one parabolic band with as many holes and the same conductivity or Seebeck coefficient. Those are of the holes alone, and count the undoped crystal's own among them.", "The values without an axis are for grains of all orientations side by side. In so low a symmetry the axes are the conductivity's principal ones, which are found anew at each doping and temperature.", "While one sign of carrier conducts, the coefficient depends on how the relaxation time changes with energy, and not on its length. The second set of values has scattering in proportion to the density of states, which in doped crystals missed measurements by more, nearly always falling short, and sometimes had the wrong sign.", "Doping only moves the Fermi level in the static crystal's bands, which is crude at 10²¹ per cm³. Phonon drag and polarons are left out, and whether the crystal can be so doped or so heated isn't calculated.", "The remaining notes are on the crystal's structure and ground state.", "The ground state's two gaps alone don't show whether spin–orbit coupling has inverted the bands.", "r²SCAN+rVV10 puts Cu's and Ag's filled d levels too high, so such a compound's gap is typically 0.6 to 1.1 eV too narrow, and can close."], "caution": "Some of these results are doubtful; see the notes after them.", "values": {"net_doping_per_cm3": [1e+18, 1e+19, 1e+20, 1e+21], "seebeck_coefficient_microvolt_per_K": {"300 K": [191, 253, 125, 57], "600 K": [-85, 173, 220, 106], "900 K": [-86, -11, 253, 144]}, "seebeck_coefficient_with_scattering_by_density_of_states_microvolt_per_K": {"300 K": [-248, 15, 51, 14], "600 K": [-93, -157, -37, 28], "900 K": [-57, -78, -135, 22]}, "seebeck_coefficient_by_axis_microvolt_per_K": {"best conducting": {"300 K": [256, 244, 120, 59], "600 K": [-96, 220, 217, 109], "900 K": [-54, 34, 262, 144]}, "second": {"300 K": [158, 258, 127, 51], "600 K": [-43, 152, 214, 94], "900 K": [-95, -26, 238, 129]}, "third": {"300 K": [92, 272, 137, 64], "600 K": [-128, 113, 237, 117], "900 K": [-119, -59, 257, 160]}}, "conductivity_over_relaxation_time_1e18_per_ohm_m_s": {"300 K": [0.079, 0.48, 4.0, 32], "600 K": [0.65, 0.62, 3.7, 31], "900 K": [1.9, 1.7, 3.6, 28]}, "conductivity_over_relaxation_time_by_axis_1e18_per_ohm_m_s": {"best conducting": {"300 K": [0.11, 0.76, 5.8, 44], "600 K": [0.71, 0.81, 5.3, 43], "900 K": [2.1, 2.0, 5.0, 40]}, "second": {"300 K": [0.08, 0.46, 4.0, 30], "600 K": [0.71, 0.63, 3.6, 28], "900 K": [1.9, 1.7, 3.4, 25]}, "third": {"300 K": [0.045, 0.23, 2.2, 21], "600 K": [0.52, 0.4, 2.1, 21], "900 K": [1.6, 1.3, 2.3, 20]}}, "undoped_seebeck_coefficient_microvolt_per_K": {"300 K": -158, "600 K": -110, "900 K": -93}, "undoped_seebeck_coefficient_with_scattering_by_density_of_states_microvolt_per_K": {"300 K": -164, "600 K": -82, "900 K": -55}, "undoped_seebeck_coefficient_by_axis_microvolt_per_K": {"best conducting": {"300 K": -170, "600 K": -117, "900 K": -63}, "second": {"300 K": -117, "600 K": -77, "900 K": -101}, "third": {"300 K": -194, "600 K": -144, "900 K": -124}}, "undoped_conductivity_over_relaxation_time_1e18_per_ohm_m_s": {"300 K": 0.11, "600 K": 0.71, "900 K": 1.9}, "undoped_conductivity_over_relaxation_time_by_axis_1e18_per_ohm_m_s": {"best conducting": {"300 K": 0.13, "600 K": 0.78, "900 K": 2.1}, "second": {"300 K": 0.11, "600 K": 0.76, "900 K": 2.0}, "third": {"300 K": 0.086, "600 K": 0.58, "900 K": 1.6}}, "undoped_carriers_of_each_sign_per_cm3": {"300 K": 2.1e+17, "600 K": 2.5e+18, "900 K": 1.1e+19}, "fermi_level_below_the_valence_band_top_eV": {"300 K": [-0.06, 0.01, 0.1, 0.29], "600 K": [-0.14, -0.08, 0.06, 0.27], "900 K": [-0.19, -0.15, -0.01, 0.23]}, "conductivity_mass_in_electron_masses": {"300 K": [0.54, 0.58, 0.71, 0.89], "600 K": [0.71, 0.72, 0.77, 0.92], "900 K": [0.83, 0.83, 0.86, 0.99]}, "seebeck_mass_in_electron_masses": {"300 K": [0.65, 0.72, 1.0, 1.9], "600 K": [1.1, 1.1, 1.3, 1.9], "900 K": [1.4, 1.4, 1.5, 1.9]}, "highest_power_factor_over_relaxation_time_1e10_W_per_m_K2_s": {"300 K": 10, "600 K": 35, "900 K": 58}, "doping_at_that_power_factor_per_cm3": {"300 K": 1e+21, "600 K": 1e+21, "900 K": 1e+21}, "seebeck_coefficient_at_that_power_factor_microvolt_per_K": {"300 K": 57, "600 K": 106, "900 K": 144}, "with_a_coefficient_of_at_least_100_microvolt_per_K": {"highest_power_factor_over_relaxation_time_1e10_W_per_m_K2_s": {"300 K": 6.8}, "doping_at_that_power_factor_per_cm3": {"300 K": 2e+20}, "seebeck_coefficient_at_that_power_factor_microvolt_per_K": {"300 K": 100}}, "gap_of_these_bands_eV": 0.1}, "structure": {"cell": {"a": 8.29, "b": 8.259, "c": 6.937, "beta": 125.91}, "sites": [["Cu", "4b", 0, 0.2365, 0], ["Cd", "2a", 0.4921, 0, 0.4749], ["Ge", "2a", 0.978, 0, 0.4824], ["Te", "2a", 0.3632, 0, 0.7678], ["Se", "2a", 0.8868, 0, 0.7536], ["Se", "4b", 0.3545, 0.2704, 0.2157]], "relaxed_in": "r²SCAN+rVV10", "starting_structure": "a calculated one from the Open Quantum Materials Database"}, "ground_state": {"method": "r²SCAN+rVV10", "program": "dft", "energy_above_hull_meV_per_atom": 17, "magnetic_order": "none"}, "notes_on_the_results": {"notes": ["The undoped crystal's own electrons and holes change the coefficient by 10 μV/K or more up to 10¹⁸ per cm³ at 300 K, up to 10¹⁹ at 600 K and up to 10²⁰ at 900 K, and the second set's often at heavier doping and lower temperature too. Those values, of which some even have their sign reversed, hang on the gap, and on giving electrons and holes the same relaxation time. r²SCAN usually makes a gap too narrow. HSE06 gives these bands a gap of 0.72 eV.", "The bands have a gap of 0.10 eV, against a gap of 0.16 eV without spin–orbit coupling. A narrow gap or an overlap can change much with the method, and these results with it.", "Within 0.3 eV of their top, the valence bands have maxima at Γ (one valley) and at Γ (one valley, 0.28 eV lower).", "The highest power factor is sought among the dopings of 10¹⁷ to 10²¹ per cm³ that give the coefficient the carriers' own sign, and leave the Fermi level within 0.5 eV of the gap. At 300, 600 and 900 K it is still rising at one of those limits. At 300 K its coefficient is under 100 μV/K in size, so the carriers' own conduction of heat would leave a poor thermoelectric."]}, "run_times": {"this_property": ["r²SCAN single point, 2 runs (8 atoms): 12 s (60 k-points) and 26 s (200 k-points) on 4 vCPUs (AMD EPYC).", "r²SCAN single point with band energies (8 atoms, 128 k-points, bands at 172 k-points): 19 s on 16 vCPUs (AMD EPYC).", "r²SCAN single point with band energies (8 atoms, 128 k-points, bands at 15 k-points): 20 s on 4 vCPUs (AMD EPYC).", "r²SCAN+SOC single point with band energies, 2 runs (8 atoms, 100 k-points): 35 s (bands at 63 k-points) and 41 s (bands at 42 k-points) on 16 vCPUs (AMD EPYC).", "r²SCAN+SOC single point with band energies, 2 runs (8 atoms, 100 k-points): 2.1 min (bands at 162 k-points) and 3.0 min (bands at 128 k-points) on 4 vCPUs.", "BoltzTraP2, band interpolation and Boltzmann transport (8 atoms, 10 bands, 359 irreducible k-points): 22 s on 4 vCPUs (Intel Xeon).", "BoltzTraP2, band interpolation and search for valleys (8 atoms, 10 bands, 359 irreducible k-points): 20 s on 4 vCPUs (Intel Xeon).", "Together these used 52 vCPU-minutes."]}}